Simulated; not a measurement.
{"what": "Modifying a surface, as before an etch: added F, on bare Rh(111)", "coverage": "9 F atoms in the cell, which is 12.1 per nm², or 3/4 for each (1×1) cell of the unreconstructed face", "series": "The coverage changes, through 1, 3, 4, 6, 9, 12 and 18 in the cell.", "method": "Plane-wave PAW DFT in our DFT code, with a smooth cutoff centred on 570 eV, a shifted 4×4 mesh, a dipole correction, and Gaussian smearing of 0.2 eV, extrapolated to zero. Slabs and gases were relaxed in r²SCAN+rVV10. RPBE and rev-vdW-DF2 are single points on the r²SCAN+rVV10 structures and lattice, and of those only rev-vdW-DF2 has dispersion. The cell keeps the untreated lattice, so a modified layer can be strained. Energies have no zero-point, thermal or spin–orbit terms, and none is a barrier. Each slab's energy had a search for lower electronic states, spin-polarised ones included. Each gas is the lowest of a few shapes, in each functional's own lowest spin, which needn't be the measured ground state.", "starting_surface": "Rh₆₀, over 74.6 Å². The slab was cut from the bulk crystal, with 5 atomic layers. The lowest 2 are held at the bulk's places.", "search": "Basin hopping with short anneals, on the learned potentials PET-MAD-XS and PET-MAD-S (1.6), which have no spin, tried 10,937 structures, with the added atoms on the surface, in its bonds and beneath it. From the lowest, 200 more were tried on another learned potential. The lowest structures on like materials, at a lower coverage (repeated at other sites) and with other added elements were also tried here, first on a learned potential. The surface's own atoms could move, but none was added or lost. A structure didn't count if a molecule had come off, if two like added atoms had bonded, if one lay among the held atoms, or if it stood over 6 Å above the starting top. DFT calculated 8 of them and relaxed 5, with PET-MAD-S choosing the optimiser's steps. 12 others went uncalculated, for want of time. The lowest in this cell needn't be the real surface's form, nor one that it can reach.", "known_errors": "This kind's check against measurements passed for structures, and missed for energies and levels. In r²SCAN+rVV10, 25 bond lengths of adatoms on metals, Si and Ge were off by a mean 1.3% (0.03 Å), and the commonest site was right in all 30 layers, though for I on Ni(100) the lowest structure was a rebuilt one, and not the measured overlayer. It overbound H, O, Cl and I on metals by a mean 12% of the bond to the free atom (0.41 eV in 14 cases, against a mark of 8%), and by 28% in the four with a halogen. On those 14, rev-vdW-DF2 erred by 12% and RPBE by 5%. They take the lowest calculated coverage, which can be below the measured one. In r²SCAN+rVV10, eight changes of a work function, ionisation energy or electron affinity were off by a mean 38% (0.51 eV, against a mark of 25%), and 11 of 12 measured signs were right. The largest error was 87% (2.6 eV), for O on diamond, where the search found a rebuilt layer that the real surface needn't have. Against nine measured enthalpies of reactions among main-group gases, the bare electronic energies were off by a mean 2% (0.16 eV) in r²SCAN+rVV10, 8% in RPBE, 5% in rev-vdW-DF2 and 2% in HSE06. Against four of tungsten's fluorides, which also lack spin–orbit coupling, r²SCAN+rVV10 overbound by a mean 7% (0.9 eV). Removal energies haven't been checked against measurements, and aren't etch rates. They can jump by several eV between coverages, with how well the hole heals. Of about 1,600 whose remaining atoms another calculation also reached, a fifth were over 10% lower with the rest in its lowest known form. RPBE's removal energies can be far below the others'. In one test each on Si, TiN and HfO₂, relaxing the slabs in RPBE at its own volume raised them by 1, 5 and 19% (up to 0.65 eV), which closed under a fifth of that difference. A second search, twice as hard and from another seed, ended over 0.05 eV a cell above or below the first in 3 of 78 plain overlayers, and in 33 of 76 rebuilt layers. Those 33 differed by a median 3% of the mean reaction energy (0.04 eV), and four by over 10%. On the same structures and one k-point, VASP differed from our DFT code by a mean 0.7% in both 173 reaction energies (0.01 eV) and 100 removal energies (0.03 eV). Lower structures can still have been missed. A rebuilt layer's shift of levels depends on the structure that its search ended in, which all the methods share. In 76 such layers a second search moved it by a mean 22% (0.24 eV) in r²SCAN+rVV10, and by up to 2 eV, with a change of sign. It moved 78 plain overlayers' shifts by a mean 4%, and seven of those by 0.05 to 0.5 eV.", "doubts": ["Some of these results are doubtful; see the notes after them."], "lowest_structure_in_r²SCAN+rVV10": "Back bonds broken in the cell: 9. Added atoms that lie beneath a neighbour: 0. Atoms other than H, N, O, S and halogens that lie over 1.2 Å from the starting places that they best match: 1 Rh (up to 5.7 Å; 1 lifted by over 1.5 Å, and at most 2.2). New bonds among the surface's own atoms: 1 Rh–Rh.", "reaction_energies_eV (negative is downhill)": [{"reaction": "1/2 F₂(g) → F(surface)", "mean_from_the_starting_surface": {"r²SCAN+rVV10": -2.59, "RPBE": -1.95, "rev-vdW-DF2": -2.31}, "methods_on_its_sign": "they agree", "mean_from_6_to_9_in_the_cell": {"r²SCAN+rVV10": -2.33, "RPBE": -1.64, "rev-vdW-DF2": -2.0}}, {"reaction": "F(g) → F(surface)", "mean_from_the_starting_surface": {"r²SCAN+rVV10": -3.45, "RPBE": -2.93, "rev-vdW-DF2": -3.49}, "methods_on_its_sign": "they agree"}, {"reaction": "HF(g) → F(surface) + 1/2 H₂(g)", "mean_from_the_starting_surface": {"r²SCAN+rVV10": 0.22, "RPBE": 0.75, "rev-vdW-DF2": 0.4}, "methods_on_its_sign": "they agree"}], "taking_off_an_atom": {"about": "The energy to take one atom of the surface into the gas, alone or with ligands from within 5 Å. PET-MAD-S ranked up to 12 unlike atoms that have enough within that reach, mostly with only their own and the nearest others, and DFT relaxed what the easiest of those left behind. That had no further search, so each value is an upper bound on its reaction's energy in this cell. A lone atom was taken from a modified site. Bonds and moves are net changes, since a like atom can drop into the hole. Only these products were tried.", "from_this_surface": [{"leaves_as": "Rh(g)", "its_unpaired_electrons_in_r²SCAN+rVV10": 3, "energy_eV": {"r²SCAN+rVV10": 6.14, "RPBE": 5.05, "rev-vdW-DF2": 6.42}, "methods_on_the_sign": "they agree", "bonds_cut": {"Rh–Rh": 9, "Rh–F": 2}, "net_bonds_gained_by_the_rest": {"Rh–F": 1}, "atoms_tried": 11, "largest_move_of_the_rest_Å": 0.75, "doubts": ["Some of these results are doubtful; see the notes after them."], "notes_on_the_results": {"doubts": ["It's magnetic in r²SCAN+rVV10 (5.6 μB over all atoms) but hardly or not at all in RPBE, so that may be r²SCAN's known excess of magnetism."]}}, {"leaves_as": "RhF₃(g)", "its_unpaired_electrons_in_r²SCAN+rVV10": 2, "energy_eV": {"r²SCAN+rVV10": 3.39, "RPBE": 1.14, "rev-vdW-DF2": 2.85}, "methods_on_the_sign": "they agree", "bonds_cut": {"Rh–Rh": 1, "Rh–F": 4}, "net_bonds_gained_by_the_rest": {"Rh–F": 2}, "its_ligands": "It had 3 of its 3 ligands already.", "atoms_tried": 12, "largest_move_of_the_rest_Å": 0.84, "doubts": ["Some of these results are doubtful; see the notes after them."], "notes_on_the_results": {"doubts": ["It's magnetic in r²SCAN+rVV10 (6.1 μB over all atoms) but hardly or not at all in RPBE, so that may be r²SCAN's known excess of magnetism."]}}], "from_the_starting_surface": [{"leaves_as": "Rh(g)", "its_unpaired_electrons_in_r²SCAN+rVV10": 3, "energy_eV": {"r²SCAN+rVV10": 7.18, "RPBE": 6.11, "rev-vdW-DF2": 7.41}, "methods_on_the_sign": "they agree", "bonds_cut": {"Rh–Rh": 9}, "atoms_tried": 1, "largest_move_of_the_rest_Å": 0.04, "doubts": ["Some of these results are doubtful; see the notes after them."], "notes_on_the_results": {"doubts": ["It's magnetic in r²SCAN+rVV10 (10.7 μB over all atoms) but hardly or not at all in RPBE, so that may be r²SCAN's known excess of magnetism.", "In r²SCAN+rVV10 the program warned of: unconfirmed state.", "In RPBE the program warned of: unconfirmed state.", "In rev-vdW-DF2 the program warned of: unconfirmed state."]}}]}, "the_modified_layer": {"about": "All in r²SCAN+rVV10, as means over each group. For the surface's own atoms, two numbers are the values before and after the modification. Bonds are judged by distance. A back bond joins two of the starting surface's atoms, other than H and terminal groups, and counts as broken once it's 25% longer or another atom has gone into it. ICOHP (more negative for a stronger covalent bond, and not a bond energy) and the bond order ICOBI come from our DFT code's own, still provisional projection, and compare only between bonds of the same elements. Bader's charges are left out where their basins are in doubt. Löwdin's depend on the projection, and show only trends.", "added_atoms": [{"atoms": "8 F, bonded to 2 Rh", "height_over_those_Å": 1.14, "Bader_charge_e": -0.58, "Löwdin_charge_e": -0.48, "F–Rh": {"length_Å": 2.059, "range_Å": [1.96, 2.17], "ICOHP_eV": -2.22, "ICOBI": 0.27}}, {"atoms": "1 F, bonded to 3 Rh", "height_over_those_Å": 1.51, "Bader_charge_e": -0.6, "Löwdin_charge_e": -0.51, "F–Rh": {"length_Å": 2.197, "range_Å": [2.13, 2.24], "ICOHP_eV": -1.37, "ICOBI": 0.16}}], "lowest_and_highest_added_atom_over_the_starting_top_Å": [1.15, 2.1], "mean_distance_to_the_nearest_like_added_atom_Å": {"F": 2.64}, "the_surface's_atoms": [{"atoms": "5 Rh, bonded to 1 F of the added atoms", "rise_Å": -0.03, "Bader_charge_e": [-0.05, 0.29], "change_of_Löwdin_charge_e": 0.26, "size_of_the_Hirshfeld_moment_μB": [0.26, 0.01], "back_bonds_an_atom": {"before": 9.0, "kept": 8.6, "broken": 0.4}, "kept_back_bonds": {"to": "Rh", "length_Å": [2.668, 2.654], "ICOHP_eV": [-1.27, -1.23], "ICOBI": [0.254, 0.244]}}, {"atoms": "5 Rh, bonded to 2 F of the added atoms", "rise_Å": 0.04, "Bader_charge_e": [-0.05, 0.45], "change_of_Löwdin_charge_e": 0.41, "size_of_the_Hirshfeld_moment_μB": [0.26, 0], "back_bonds_an_atom": {"before": 9.0, "kept": 8.2, "broken": 0.8}, "kept_back_bonds": {"to": "Rh", "length_Å": [2.667, 2.681], "ICOHP_eV": [-1.27, -1.17], "ICOBI": [0.254, 0.239]}}, {"atoms": "1 lifted Rh, bonded to 4 F of the added atoms", "rise_Å": 2.18, "Bader_charge_e": [-0.05, 1.22], "change_of_Löwdin_charge_e": 0.96, "size_of_the_Hirshfeld_moment_μB": [0.26, 0.01], "back_bonds_an_atom": {"before": 9.0, "kept": 0.0, "broken": 9.0, "new": {"Rh": 1.0}}}], "broken_back_bonds_in_the_cell": 9, "the_cell's_net_and_summed_absolute_moments_μB": {"before": [8.81, 10.3], "after": [3.56, 5.1], "note": "4.3 of that last sum lies on the held atoms at the slab's back, and not in the modified layer."}}, "levels_eV": {"work_function_before_and_after": {"r²SCAN+rVV10": [5.24, 6.75], "RPBE": [4.99, 6.33], "rev-vdW-DF2": [5.44, 6.72]}, "its_change": {"r²SCAN+rVV10": 1.51, "RPBE": 1.34, "rev-vdW-DF2": 1.28}}, "other_structures": {"others_that_r²SCAN+rVV10_relaxed_to_within_0.01_to_0.2_eV_a_cell": 1, "some_with_other_sites_or_bonds (which needn't be the next lowest)": [{"r²SCAN+rVV10_energy_above_this_one_eV_a_cell": 0.02, "added_atoms": "7 F bonded to 2 Rh; 2 F bonded to 3 Rh. Broken bonds of the surface's own: 9. New ones: 1."}, {"r²SCAN+rVV10_energy_above_this_one_eV_a_cell": 0.61, "added_atoms": "3 F bonded to 1 Rh; 3 F bonded to 3 Rh, in an fcc hollow; 3 F bonded to 3 Rh, in an hcp hollow. Broken bonds of the surface's own: 0."}]}, "structure": {"about": "Relaxed in r²SCAN+rVV10, in Cartesian Å, and without its 36 deepest atoms.", "cell": [[9.279, 0.0, 0.0], [-4.639, 8.036, 0.0], [0.0, 0.0, 28.0]], "added": ["F 1.02 3.43 12.80", "F -0.48 5.90 12.79", "F 8.05 2.01 12.73", "F 6.53 4.69 12.72", "F 4.97 7.46 12.37", "F 2.24 6.62 12.19", "F 4.71 2.86 12.10", "F 2.39 1.34 11.89", "F 4.59 0.21 11.84"], "others": ["Rh -0.88 3.99 12.88", "Rh 1.54 2.79 10.79", "Rh -0.80 6.67 10.79", "Rh -3.11 7.96 10.74", "Rh 3.91 6.67 10.72", "Rh 6.20 5.32 10.72", "Rh 8.44 1.39 10.70", "Rh 6.20 0.07 10.66", "Rh 3.88 4.00 10.66", "Rh 1.55 5.33 10.64", "Rh 6.16 2.68 10.62", "Rh -0.77 4.03 10.54", "Rh 3.09 0.01 8.67", "Rh 5.41 6.69 8.60", "Rh 3.09 2.64 8.60", "Rh 3.11 5.37 8.58", "Rh 5.38 1.32 8.58", "Rh 0.78 1.34 8.57", "Rh 7.73 0.01 8.57", "Rh 0.81 4.03 8.53", "Rh -1.56 5.40 8.52", "Rh 7.71 2.66 8.52", "Rh 0.76 6.70 8.51", "Rh 5.41 4.01 8.50"]}, "notes_on_the_results": {"doubts": ["It's magnetic in r²SCAN+rVV10 (5.1 μB over all atoms) but hardly or not at all in RPBE, so that may be r²SCAN's known excess of magnetism.", "Of the starting surface: It's magnetic in r²SCAN+rVV10 (10.3 μB over all atoms) but hardly or not at all in RPBE, so that may be r²SCAN's known excess of magnetism."]}, "run_times": ["r²SCAN+rVV10 relaxation of the starting surface in our DFT code, with other functionals' single points (60 atoms): 2,460 s on 16 vCPUs (AMD EPYC).", "r²SCAN+rVV10 relaxations of a gas in our DFT code, with other functionals' single points, 6 runs (1 to 4 atoms): 29 to 2,382 s each on 8 vCPUs (AMD EPYC).", "relaxations with the treatment undone, on the learned potential PET-MAD-S (1.6): 22 s on 32 vCPUs (AMD EPYC).", "r²SCAN+rVV10 relaxations of the surfaces that products leave behind, in our DFT code, with other functionals' single points, 2 runs (59 to 65 atoms): 1,596 to 3,566 s each on 32 vCPUs (AMD EPYC).", "basin hopping on the learned potentials PET-MAD-XS and PET-MAD-S (1.6), 2 runs (69 atoms): 1,147 to 1,617 s each on 16 vCPUs (AMD EPYC).", "random changes to structures, with no calculation: 8 s on 4 vCPUs (AMD EPYC).", "relaxations with a learned potential, and not DFT, 5 runs (69 atoms): 1 to 29 s each on one shared H100.", "r²SCAN+rVV10 relaxations of a coverage's candidates in our DFT code, with other functionals' single points, 2 runs (69 atoms): 7,176 to 27,258 s each on 32 vCPUs (Intel Xeon)."]}